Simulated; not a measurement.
{"material": "amorphous B₃₉H₃₇N₂₄ at 2.572 g/cm³", "family": "covalent amorphous films", "design": {"base": "B", "second": "H", "second_percent": 37, "third": "N", "third_percent": 24, "fourth": null, "fourth_percent": 0, "packing": 103}, "nominal_atomic_percent": {"B": 39.0, "H": 37.0, "N": 24.0}, "method": "Learned potentials (NEPs) cooled 6 melts of about 136 atoms (starting temperature 3800 to 4000 K) at 8.3 to 35 K/ps, at the design's density. Of several coolings of each, the amorphous one of lowest energy was annealed by the learned potential PET-MAD. The amorphous ones were 6 from NEP89. r²SCAN+rVV10 then relaxed each glass's atoms at 0 K. Springs hindered gas molecules from forming while it was hot, and where there is Si they also hinder any O from bonding to C or H. The density is an input. So fast a quench leaves far more dangling bonds than a real film has, and the composition may really crystallise or unmix. VASP then calculated the cells in r²SCAN+rVV10 at one k-point, without spin. A cell counts as relaxed if no force is over 0.15 eV/Å. A learned potential proposes how the ions follow a strain or a field, and directions in which it slides are pinned. That can leave one cell's modulus a fifth too high. The moduli are Voigt's averages, an upper bound. Neighbours are counted within 0.4 Å of the sum of their covalent radii but not across four-membered rings, and their means are over the atoms other than hydrogen. The mean bond length averages each kind of bond's median, and leaves out bonds to hydrogen. The formation energy is from the elements' crystals and molecules, whose runs had their own cutoff and k-meshes, with no correction. The electrons' responses are plain r²SCAN's. The spectrum is of independent electrons on a finer mesh, with the empty bands raised by HSE06's shift. The index is at 633 nm, from ε∞ in a finite field, with that spectrum's dispersion. A defect's absorption can pull a cell's index below √ε∞.", "check_against_measurements": {"summary": "Against measurements on deposited films, at their measured densities, this method's mean error, and its root-mean-square error in a change, were: Young's modulus 15% high and 31% (9 cases, and 4 with no value); index 31% high and 76% (10 cases, and 7 with no value); dielectric constant κ 4% low and 23% (13 cases, and 1 with no value). Over amorphous materials of all sorts, they were 1% high and 2% for 50 bond lengths, and 1% high and 13% for 53 coordination numbers. The index did no better than predicting no change. No formation energy or thermal conductivity was compared.", "properties": {"Young's modulus": {"bar": "missed, with an error in a change of 31%, against a bar of 22% and 143% for predicting no change", "least_change_taken_as_resolved": "37%"}, "dielectric constant κ": {"bar": "missed, with an error in a change of 23%, against a bar of 15% and 40% for predicting no change", "least_change_taken_as_resolved": "27%"}, "mean bond length": {"bar": "missed, with an error in a change of 2.7% among films, against a bar of 2% and 22% for predicting no change", "least_change_taken_as_resolved": "4%"}, "mean coordination number": {"bar": "missed, with an error in a change of 13% (15% among films), against a bar of 10% and 69% for predicting no change", "least_change_taken_as_resolved": "17%"}}, "failed": {"refractive index": "an error in a change of 76%, against a bar of 3.5% and 18% for predicting no change"}}, "density_g_per_cm3": {"mean": 2.572, "standard_error": 0.0, "cells": 6}, "youngs_modulus_gpa": {"mean": 398.674, "standard_error": 8.31, "cells": 6}, "refractive_index": {"mean": 2.584, "standard_error": 0.031, "cells": 4}, "static_dielectric_constant": {"mean": 8.099, "standard_error": 0.43, "cells": 4}, "mean_coordination": {"mean": 4.34, "standard_error": 0.024, "cells": 6}, "mean_bond_length_angstrom": {"mean": 1.595, "standard_error": 0.004, "cells": 6}, "formation_energy_ev_per_atom": {"mean": -0.28, "standard_error": 0.009, "cells": 6}, "pressure_gpa": {"mean": 30.612, "standard_error": 1.133, "cells": 6}, "reuss_lower_bound_on_youngs_modulus_gpa": 378.155, "neighbours": {"B": {"B": {"number": 2.107, "median_distance_angstrom": 1.728}, "H": {"number": 0.717, "median_distance_angstrom": 1.235}, "N": {"number": 1.877, "median_distance_angstrom": 1.52}}, "H": {"B": {"number": 0.755, "median_distance_angstrom": 1.235}, "N": {"number": 0.46, "median_distance_angstrom": 1.022}}, "N": {"B": {"number": 3.046, "median_distance_angstrom": 1.52}, "H": {"number": 0.709, "median_distance_angstrom": 1.022}}}, "notes_on_the_results": {"remarks": ["HSE06's highest filled and lowest empty levels at Γ, which may be a defect's, lie 1.95, 1.87, 2.36, 2.20 eV apart in the cells. It puts the six levels on each side of the gap 0.76 eV further apart, on average, than r²SCAN does.", "The cells' own indices are 2.607, 2.651, 2.588, 2.501.", "These cells' mean spectrum absorbs at the index's wavelength (α is about 40,000 cm⁻¹), so that figure is the real part."]}, "run_times": ["melt and quenches on learned NEPs in LAMMPS, and an anneal on PET-MAD-S 1.6, 6 runs (134 to 138 atoms): 5,351 to 5,568 s each on 4 vCPUs (Intel Xeon).", "r²SCAN+rVV10 relaxation in VASP, 6 runs (134 to 138 atoms): 456 to 1,006 s each on 16 vCPUs (AMD EPYC, Intel Xeon).", "r²SCAN response to a field in VASP, 4 runs (134 to 138 atoms): 440 to 648 s each on 16 vCPUs (AMD EPYC, Intel Xeon).", "r²SCAN+rVV10 force constants in VASP, 4 runs (134 to 138 atoms): 683 to 811 s each on 16 vCPUs (AMD EPYC, Intel Xeon).", "r²SCAN+rVV10 elastic constants in VASP, 6 runs (134 to 138 atoms): 598 to 942 s each on 16 vCPUs (AMD EPYC, Intel Xeon).", "HSE06 levels in VASP, 4 runs (134 to 138 atoms): 65 to 89 s each on 16 vCPUs (AMD EPYC, Intel Xeon).", "r²SCAN optical spectrum in VASP, 4 runs (134 to 138 atoms): 219 to 504 s each on 16 vCPUs (AMD EPYC, Intel Xeon)."]}